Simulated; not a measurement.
{"material": "amorphous SiO₂/largely crystalline HfO₂ with an oxide layer of 50% Be and 50% Mg, at 10.9×10¹⁴ cations/cm²", "family": "thinner and thicker dipole layers between amorphous silica and largely crystalline hafnia", "design": {"dopant": "Be", "codopant": "Mg", "share": 50, "cations": 12}, "added_cations_1e14_per_cm2": {"Be": 5.44, "Mg": 5.44}, "method": "Learned potentials made this structure. NEP89 quenched the two films, and PET-MAD relaxed them, and then, with every mass set to 25 u, melted the middle of the stack at 5000 K, held it at 3200 K for 4.5 ps, cooled it to 1400 K in 9 ps and then to 100 K, and relaxed it. r²SCAN at 500 eV (PAW, Γ point, dipole correction) then relaxed it for up to 12 steps, towards 0.12 eV/Å. Atoms tagged 0 stayed where the potentials put them, and those tagged 2 moved as one body. The undoped stacks' and crystalline oxides' values were calculated beforehand in the DFT code, with the same PAW files. A threshold shift is the vacuum step of a blank, which is the same stack with a layer of HfO₂, less this stack's. The blank's layer has as many cations as this one. What HSE06 adds to the blank is taken from a blank with eight. No cell was tested for whether bonds still join the silica to the hafnia.", "check_against_measurements": "At this dose the method failed its check. With La, Al and Y, mean shifts from the blank were 0.37 V off, where predicting no shift gives 0.29, though the three came out in the measured order. From the stack with no layer, which wasn't the check's zero, they were 0.20 V off. The measured values were interpolated or scaled from other doses, and the other elements and quantities are unchecked at this one. No measured shift was compared for Be. Measured with Mg alone, in other stacks: −0.2 V (Ritzenthaler et al., ICICDT 2015) and −0.5 V (Sato et al., VLSI Symposium 2008), both at unknown doses.", "limits": "There is no silicon channel, gate metal or fixed charge, and the layer was put at the interface by hand. The potentials have no explicit long-range electrostatics. PET-MAD's energies favour large dipoles more than r²SCAN's do, so it probably exaggerates differences between layers. The slab's free faces can set its gap. The melt's height is fixed by an assumed volume for each oxide, which the added thickness mostly repeats.", "note": "This is one small glass. Its step scatters from glass to glass by 0.6 to 1.2 V, depending on the layer, so only the mean of many is a prediction. A state's shares are as the DFT code divides it among the atoms, and another division would give other shares.", "zero_of_the_shifts": "The blank only adds HfO₂ to HfO₂, which should shift nothing, yet its vacuum step lies 0.41 ± 0.05 V from that of the stack with no layer, for an unknown cause. So the zero of these shifts is unsure by about that much, and those from the blank were mostly more negative than the measured ones. This layer's mean shift is negative from the blank and positive from the stack with no layer, so the calculation doesn't show which way it moves a threshold.", "threshold_shift_of_all_cells_V": {"mean": -0.399, "standard_error": 0.084, "cells": 128, "mean_from_the_stack_with_no_layer": 0.011}, "r2SCAN": {"vacuum_step_hafnia_less_silica_eV": -1.038, "slab_gap_eV": 4.282, "highest_filled_state_shares": {"Si": 0.0, "O": 0.94, "Hf": 0.04, "Mg": 0.0, "Be": 0.02}, "lowest_empty_state_shares": {"Si": 0.0, "O": 0.44, "Hf": 0.56, "Mg": 0.0, "Be": 0.0}, "threshold_shift_V": -0.759, "largest_force_left_eV_per_angstrom": 0.118, "dopants": {"Be": {"effective_coordination_number": 3.28, "oxygen_bond_angstrom": 1.586, "share_of_its_oxygens_on_Si": 0.33, "share_of_its_oxygens_on_Hf": 0.61}, "Mg": {"effective_coordination_number": 4.06, "oxygen_bond_angstrom": 2.011, "share_of_its_oxygens_on_Si": 0.54, "share_of_its_oxygens_on_Hf": 0.58}}, "Si_O_Si_bridges": 41, "oxygens_on_one_Si": 14, "O_O_bonds": 0}, "structure_from_the_learned_potentials": {"cell_angstrom": [10.5, 10.5, 29.0], "elements": "Si O Si O O O O Si Si Si O Si Si O O O O O Si O O O Si Si O O Si O O Si Si O Si O O O O O Si O O Si O O O O O Si Si O O O O Si Si O O O O O O Si Si O O O O Si O Si O O O Hf Hf O Hf Hf O Hf Hf O O O O O O O O O Hf Hf Hf O O O O O O O Hf Hf Hf Hf O O O O Hf O O O Hf O O Hf O O O O O Hf O O O O O Hf O O O O Hf O Hf Hf Hf Hf O O O O O Hf O Mg O Be O O Mg O O O O Mg O O O Be Be Mg Be Be Mg Mg O Be", "tags": "111110010000110110011101010101100001001110000101001011000001110010111011222111211211211111222111121211121212111112122212112122121112111112111221111111111111111111111111", "positions_angstrom": [[6.122, 6.271, 9.664], [8.043, 8.624, 12.648], [0.817, 3.595, 10.655], [8.665, 1.162, 12.392], [7.379, 0.401, 10.143], [4.228, 0.771, 6.149], [3.615, 0.023, 8.503], [0.322, 6.54, 10.244], [8.544, 1.323, 6.265], [1.654, 8.799, 6.769], [7.317, 7.693, 6.246], [6.32, 3.353, 6.301], [4.704, 3.914, 14.311], [7.492, 2.869, 10.24], [10.498, 6.438, 8.69], [10.064, 4.371, 13.925], [9.654, 7.364, 11.008], [3.289, 8.769, 6.6], [4.272, 9.977, 7.118], [6.918, 6.903, 10.911], [8.758, 1.551, 15.109], [10.273, 6.691, 14.478], [1.027, 1.058, 5.98], [6.115, 3.15, 9.372], [3.034, 5.487, 8.166], [4.897, 2.404, 10.196], [7.544, 6.204, 6.888], [1.887, 7.047, 10.171], [8.376, 9.32, 8.129], [4.208, 10.133, 13.355], [4.828, 2.106, 11.773], [3.107, 3.1, 7.275], [0.102, 6.146, 7.11], [7.594, 2.522, 5.716], [7.888, 10.376, 5.849], [6.35, 1.853, 12.302], [9.104, 5.886, 6.582], [1.35, 9.315, 8.311], [0.294, 0.821, 10.821], [9.866, 10.416, 9.903], [0.226, 5.068, 10.963], [2.081, 4.222, 7.81], [1.308, 1.248, 7.586], [0.946, 4.78, 6.803], [2.177, 1.953, 5.202], [10.268, 2.366, 10.71], [8.712, 1.345, 7.909], [8.222, 7.266, 11.83], [7.343, 9.203, 6.849], [6.665, 4.953, 6.308], [4.028, 0.738, 12.037], [1.139, 9.95, 5.722], [3.963, 8.632, 12.948], [3.242, 6.186, 9.723], [8.544, 0.18, 9.033], [5.803, 9.532, 7.241], [6.145, 2.661, 7.779], [0.892, 7.412, 6.46], [7.179, 6.339, 8.467], [3.529, 3.561, 15.358], [1.443, 3.664, 9.179], [7.614, 1.577, 11.265], [2.012, 0.276, 8.697], [4.918, 3.121, 5.464], [3.463, 5.401, 11.153], [10.025, 1.533, 5.62], [1.785, 0.836, 10.158], [9.045, 5.616, 14.187], [5.77, 4.692, 9.637], [3.613, 2.255, 5.975], [4.662, 7.0, 9.519], [8.209, 5.999, 12.87], [2.039, 9.635, 21.949], [9.045, 7.963, 23.08], [0.306, 5.527, 21.471], [0.265, 6.235, 19.555], [9.016, 2.608, 20.896], [9.89, 0.275, 13.903], [9.055, 4.537, 21.977], [5.478, 9.307, 16.156], [5.568, 7.775, 19.201], [7.296, 6.718, 23.207], [1.918, 1.581, 19.178], [7.286, 1.062, 20.634], [5.543, 1.571, 22.654], [8.446, 9.6, 14.982], [5.429, 9.866, 18.305], [9.196, 4.385, 17.648], [2.207, 5.504, 13.454], [3.637, 1.293, 17.037], [3.786, 0.236, 22.486], [7.287, 0.235, 22.498], [5.543, 7.972, 23.073], [3.574, 8.694, 19.469], [3.854, 3.608, 20.32], [0.541, 9.592, 15.183], [1.816, 9.879, 17.86], [3.798, 9.158, 23.79], [9.111, 7.104, 17.266], [9.046, 1.567, 22.67], [0.123, 0.349, 18.675], [2.612, 4.992, 16.68], [3.495, 0.143, 18.78], [3.806, 5.53, 21.47], [3.876, 6.074, 19.511], [2.045, 1.571, 22.652], [7.225, 6.339, 19.538], [2.034, 7.064, 21.273], [5.106, 2.553, 16.9], [3.924, 1.043, 20.623], [0.537, 1.639, 17.035], [6.685, 0.703, 16.521], [2.092, 2.614, 20.887], [5.556, 4.544, 21.966], [0.846, 1.584, 14.45], [0.285, 0.233, 22.497], [5.536, 7.063, 21.267], [3.795, 6.716, 23.21], [7.437, 8.931, 19.35], [0.291, 9.153, 23.798], [0.656, 0.254, 12.264], [7.245, 0.394, 18.634], [7.285, 9.156, 23.798], [5.603, 10.44, 14.174], [2.055, 4.541, 21.968], [0.296, 6.712, 23.216], [7.315, 3.62, 20.471], [7.311, 5.528, 21.469], [0.308, 3.558, 20.348], [3.045, 0.44, 14.17], [8.904, 10.338, 17.528], [5.544, 9.636, 21.938], [0.273, 3.405, 18.134], [9.181, 1.958, 18.933], [1.994, 0.278, 15.885], [8.96, 7.507, 19.229], [5.627, 2.628, 20.85], [2.042, 7.967, 23.078], [4.509, 4.327, 17.599], [0.909, 4.194, 16.262], [0.122, 0.944, 20.688], [9.048, 7.06, 21.272], [9.039, 9.631, 21.952], [1.835, 7.615, 19.087], [5.608, 7.424, 17.238], [6.237, 6.344, 15.618], [3.6, 9.362, 16.041], [8.826, 5.624, 16.898], [2.166, 4.266, 18.477], [8.055, 5.501, 15.476], [2.083, 1.572, 12.918], [0.084, 8.824, 19.288], [5.798, 2.042, 18.737], [4.97, 5.51, 14.272], [2.125, 6.822, 17.295], [10.244, 2.918, 15.289], [6.386, 8.057, 14.837], [4.309, 3.306, 12.803], [5.937, 3.052, 14.994], [3.706, 4.568, 18.971], [7.44, 8.808, 14.045], [3.788, 6.743, 13.056], [8.301, 0.328, 16.108], [2.644, 4.602, 12.223], [6.912, 1.468, 14.282], [9.836, 8.178, 15.773], [1.896, 3.269, 11.832], [0.77, 5.504, 13.962]]}, "structure_after_r2SCAN": {"cell_angstrom": [10.5, 10.5, 29.0], "elements": "Si O Si O O O O Si Si Si O Si Si O O O O O Si O O O Si Si O O Si O O Si Si O Si O O O O O Si O O Si O O O O O Si Si O O O O Si Si O O O O O O Si Si O O O O Si O Si O O O Hf Hf O Hf Hf O Hf Hf O O O O O O O O O Hf Hf Hf O O O O O O O Hf Hf Hf Hf O O O O Hf O O O Hf O O Hf O O O O O Hf O O O O O Hf O O O O Hf O Hf Hf Hf Hf O O O O O Hf O Mg O Be O O Mg O O O O Mg O O O Be Be Mg Be Be Mg Mg O Be", "tags": "111110010000110110011101010101100001001110000101001011000001110010111011222111211211211111222111121211121212111112122212112122121112111112111221111111111111111111111111", "positions_angstrom": [[6.122, 6.268, 9.662], [8.07, 8.583, 12.643], [0.811, 3.587, 10.644], [8.651, 1.132, 12.381], [7.368, 0.378, 10.131], [4.228, 0.771, 6.149], [3.615, 0.023, 8.503], [0.338, 6.541, 10.238], [8.544, 1.323, 6.265], [1.654, 8.799, 6.769], [7.317, 7.693, 6.246], [6.32, 3.353, 6.301], [4.687, 3.826, 14.287], [7.482, 2.848, 10.245], [10.498, 6.438, 8.69], [10.049, 4.274, 13.871], [9.672, 7.373, 10.988], [3.289, 8.769, 6.6], [4.272, 9.977, 7.118], [6.922, 6.917, 10.895], [8.727, 1.437, 15.098], [10.274, 6.594, 14.441], [1.027, 1.058, 5.98], [6.109, 3.14, 9.374], [3.034, 5.487, 8.166], [4.887, 2.384, 10.176], [7.544, 6.204, 6.888], [1.9, 7.047, 10.168], [8.376, 9.32, 8.129], [4.176, 10.077, 13.316], [4.809, 2.051, 11.745], [3.107, 3.1, 7.275], [0.102, 6.146, 7.11], [7.594, 2.522, 5.716], [7.888, 10.376, 5.849], [6.325, 1.792, 12.28], [9.104, 5.886, 6.582], [1.35, 9.315, 8.311], [0.285, 0.82, 10.814], [9.865, 10.414, 9.892], [0.246, 5.069, 10.956], [2.081, 4.222, 7.81], [1.308, 1.248, 7.586], [0.946, 4.78, 6.803], [2.177, 1.953, 5.202], [10.251, 2.366, 10.701], [8.712, 1.345, 7.909], [8.242, 7.242, 11.796], [7.343, 9.203, 6.849], [6.665, 4.953, 6.308], [4.01, 0.683, 12.003], [1.139, 9.95, 5.722], [3.916, 8.582, 12.902], [3.245, 6.176, 9.721], [8.544, 0.18, 9.033], [5.803, 9.532, 7.241], [6.145, 2.661, 7.779], [0.892, 7.412, 6.46], [7.179, 6.339, 8.467], [3.516, 3.438, 15.324], [1.438, 3.655, 9.17], [7.598, 1.549, 11.259], [2.012, 0.276, 8.697], [4.918, 3.121, 5.464], [3.453, 5.366, 11.136], [10.025, 1.533, 5.62], [1.773, 0.849, 10.151], [9.047, 5.534, 14.113], [5.784, 4.684, 9.646], [3.613, 2.255, 5.975], [4.661, 6.989, 9.522], [8.244, 5.937, 12.785], [2.026, 9.5, 21.892], [9.032, 7.829, 23.022], [0.292, 5.392, 21.414], [0.243, 6.099, 19.491], [9.009, 2.479, 20.85], [9.865, 0.191, 13.882], [9.041, 4.403, 21.919], [5.453, 9.208, 16.103], [5.552, 7.656, 19.151], [7.282, 6.584, 23.15], [1.902, 1.44, 19.141], [7.277, 0.93, 20.578], [5.53, 1.437, 22.596], [8.42, 9.486, 14.983], [5.406, 9.731, 18.265], [9.176, 4.235, 17.491], [2.209, 5.422, 13.451], [3.635, 1.184, 17.004], [3.773, 0.101, 22.429], [7.274, 0.101, 22.441], [5.529, 7.837, 23.016], [3.554, 8.57, 19.432], [3.842, 3.476, 20.263], [0.525, 9.507, 15.149], [1.8, 9.77, 17.806], [3.784, 9.023, 23.732], [9.099, 6.977, 17.215], [9.032, 1.433, 22.612], [0.112, 0.23, 18.631], [2.609, 4.88, 16.649], [3.482, 0.018, 18.732], [3.792, 5.396, 21.412], [3.856, 5.935, 19.454], [2.031, 1.437, 22.594], [7.218, 6.206, 19.48], [2.021, 6.93, 21.215], [5.104, 2.436, 16.86], [3.912, 0.914, 20.574], [0.529, 1.543, 16.998], [6.66, 0.585, 16.483], [2.084, 2.484, 20.834], [5.542, 4.409, 21.909], [0.807, 1.512, 14.431], [0.271, 0.099, 22.439], [5.522, 6.929, 21.21], [3.782, 6.582, 23.153], [7.42, 8.808, 19.32], [0.278, 9.019, 23.741], [0.639, 0.227, 12.247], [7.217, 0.257, 18.597], [7.271, 9.022, 23.741], [5.568, 10.373, 14.141], [2.041, 4.407, 21.911], [0.282, 6.578, 23.159], [7.303, 3.485, 20.432], [7.297, 5.393, 21.412], [0.299, 3.438, 20.297], [3.019, 0.386, 14.137], [8.882, 10.226, 17.5], [5.531, 9.502, 21.88], [0.252, 3.3, 18.081], [9.191, 1.868, 18.886], [1.97, 0.195, 15.849], [8.945, 7.385, 19.178], [5.613, 2.497, 20.802], [2.028, 7.832, 23.021], [4.506, 4.194, 17.569], [0.912, 4.114, 16.192], [0.095, 0.81, 20.635], [9.035, 6.926, 21.214], [9.026, 9.496, 21.895], [1.822, 7.486, 19.045], [5.617, 7.32, 17.188], [6.222, 6.255, 15.571], [3.583, 9.256, 15.982], [8.815, 5.511, 16.802], [2.159, 4.132, 18.43], [8.041, 5.423, 15.389], [2.06, 1.552, 12.917], [0.069, 8.7, 19.239], [5.776, 1.904, 18.699], [4.938, 5.422, 14.258], [2.119, 6.714, 17.253], [10.184, 2.834, 15.272], [6.342, 7.956, 14.756], [4.293, 3.245, 12.775], [5.931, 2.97, 14.956], [3.695, 4.427, 18.926], [7.427, 8.721, 14.024], [3.757, 6.693, 13.056], [8.268, 0.21, 16.083], [2.648, 4.554, 12.208], [6.889, 1.38, 14.256], [9.838, 8.078, 15.742], [1.888, 3.236, 11.812], [0.774, 5.388, 13.958]]}, "run_times": ["melt and quench of 2 cells with the learned potential PET-MAD, 64 runs (168 atoms): 2,767 to 6,503 s each on 4 vCPUs (AMD EPYC, Intel Xeon).", "r²SCAN relaxation, 128 runs (168 atoms): 121 to 727 s each on 16 vCPUs (AMD EPYC, Intel Xeon).", "HSE06 single point, 4 runs (168 atoms): 395 to 955 s each on 16 vCPUs (AMD EPYC, Intel Xeon)."]}